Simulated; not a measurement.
{"formula": "ScCo2", "space_group": "R3m", "property": "relaxed structure and ground state", "method": {"name": "B3LYP", "program": "dft", "in_general": "The crystal is relaxed with density functional theory in a plane-wave PAW code, using B3LYP, a hybrid functional that was fitted to molecules, with a fifth of exact exchange, with spin. DFT starts from a learned potential's guess (PET-MAD or PET-OMat) where that lies near the starting structure, and from the starting structure too where the guess goes far. A few collinear magnetic orders are tried wherever a moment survives, and the relaxation keeps the starting symmetry unless such an order lowers it. All this is at 0 K, for perfectly ordered crystals, without zero-point energy, spin–orbit coupling, a Hubbard U or long-range dispersion forces. Here r²SCAN relaxes each crystal first and searches its magnetic orders. B3LYP then relaxes it again on a coarser k-mesh, and its energy is corrected to the usual mesh by the change that r²SCAN shows between the two. In HSE06, where we tested it, that leaves an error of about 2 meV per atom in an insulator, and up to 20 in a metal. Where both functionals give a crystal no moments and a gap of over 0.15 eV, and r²SCAN shows that the coarser mesh displaces its structure, that is corrected in the same way.", "caveats": ["In a magnetic alloy or element, B3LYP has several states of the d orbitals, and one of lower symmetry may lie below this one. In our tests in HSE06 one did in four of eight such metals, by 0.04 to 0.21 eV per atom.", "The hcp Co that was compared keeps the crystal's symmetry. In our tests in HSE06, a state of its d orbitals with lower symmetry lay up to 0.11 eV per atom below that, though still above fcc Co."]}, "notes": ["In a magnetic alloy or element, B3LYP has several states of the d orbitals, and one of lower symmetry may lie below this one. In our tests in HSE06 one did in four of eight such metals, by 0.04 to 0.21 eV per atom.", "B3LYP began from r²SCAN's result, and ran on a coarser k-mesh. Its energy is corrected to the usual mesh by the change that r²SCAN shows between the two, which in a metal leaves it uncertain by 5 to 20 meV per atom.", "The hcp Co that was compared keeps the crystal's symmetry. In our tests in HSE06, a state of its d orbitals with lower symmetry lay up to 0.11 eV per atom below that, though still above fcc Co."], "structure": {"cell": {"a": 4.841, "c": 13.351}, "sites": [["Sc", "3a", 0, 0, 0], ["Sc", "3a", 0, 0, 0.2276], ["Co", "3a", 0, 0, 0.6078], ["Co", "9b", 0.1685, 0.8315, 0.4444]], "relaxed_in": "B3LYP", "starting_structure": "a measured one from the Crystallography Open Database", "before_relaxation": {"space_group": "Fd-3m", "origin_choice": 2, "cell": {"a": 6.89}, "sites": [["Sc", "8a", 0.125, 0.125, 0.125], ["Co", "16d", 0.5, 0.5, 0.5]]}}, "values": {"volume_Å3_per_atom": 15.06, "density_g_per_cm3": 5.99, "formation_energy_eV_per_atom": -0.265, "band_gap_eV": 0.0, "magnetic_order": "antiferromagnetic", "net_spin_moment_μB_per_formula_unit": 0.0, "largest_atomic_spin_moment_μB": 1.85}, "measured": ["The calculation began from the structure of COD 1524430 (Voprosy Teorii i Primeneniya Redkozem Metal., Akad. Nauk SSSR 1983, 153, 1964)."], "notes_on_the_results": {"notes": ["Relaxed ScCo₂: space group R3m, 6 atoms in the primitive cell, 15.06 Å³ per atom, 5.99 g/cm³", "The crystal began in space group Fd-3m with 6 atoms in the primitive cell, and lost some of that symmetry.", "Neighbours: Sc1 has 12 Co (6 at 2.84, 3 at 2.90 and 3 at 3.27 Å) and 4 Sc (1 at 3.04 and 3 at 3.13 Å). Sc2 has 12 Co (3 at 2.86, 6 at 2.88 and 3 at 3.22 Å) and 4 Sc (1 at 3.04 and 3 at 3.13 Å). Co1 has 6 Co (3 at 2.60 and 3 at 2.66 Å) and 6 Sc (3 at 2.86 and 3 at 2.90 Å) [icosahedron]. Co2 has 6 Co at 2.39 to 2.66 Å and 6 Sc at 2.84 to 3.27 Å [icosahedron].", "Formation energy: −0.265 eV per atom, from hcp Sc (space group P6_3/mmc, ferromagnetic in the lowest state that our search found in B3LYP, unlike the real metal) and ferromagnetic fcc Co (space group Fm-3m; B3LYP puts this form 191 meV per atom lower than hcp Co).", "Magnetism: antiferromagnetic, with no net moment. Spins are parallel out to 2.45 Å, and opposed in all of the Co1–Co2 pairs at 2.60 Å and in none at 2.66 Å. The spins form (001) layers 2.3 Å apart, two up and two down. The moments within atomic spheres, whose radii are about 0.4 of each atom's shortest bond and so grow with it, are Sc2 ±0.14, Sc1 ±0.40, Co2 ±1.83, Co1 ±1.79 μB. r²SCAN puts a state with other moments lower, but this is the lowest that B3LYP reached. In r²SCAN itself, the best order with opposed spins lies 72 meV per Co above parallel spins.", "r²SCAN had relaxed the crystal to 13.67 Å³ per atom.", "Band gap (B3LYP): none, so it is a metal."]}, "run_times": {"this_calculation": ["r²SCAN single point, 2 runs (6 atoms, spin-polarised): 6 s (5×5×5 k-mesh) and 7 s (7×7×7 k-mesh, light settings) on 4 vCPUs.", "r²SCAN relaxation (6 atoms, 8×8×8 k-mesh, spin-polarised, 5 steps): 3 s on one H100 GPU.", "r²SCAN relaxation, 3 runs (spin-polarised): from 7 s (6 atoms, 8×8×8 k-mesh, 2 steps) to 21 s (12 atoms, 256 k-points, 7 steps) on 16 vCPUs, summing to 37 s.", "r²SCAN single point, 13 runs: from 4 s (6 atoms, 7×7×7 k-mesh, light settings) to 80 s (12 atoms, 578 k-points, spin-polarised) on 4 vCPUs, summing to 4.2 min.", "r²SCAN single point (12 atoms, 500 k-points, spin-polarised): 19 s on 16 vCPUs (AMD EPYC).", "B3LYP single point, 6 runs (spin-polarised): from 58 s (6 atoms, 6×6×6 k-mesh) to 15 min (12 atoms, 108 k-points) on 16 vCPUs, summing to 36 min.", "B3LYP relaxation, 3 runs (spin-polarised): from 2.5 min (6 atoms, 6×6×6 k-mesh, 6 steps) to 42 min (12 atoms, 108 k-points, 7 steps) on 16 vCPUs, summing to 66 min.", "Together these used 28 vCPU-hours and 3 s of an H100."]}}